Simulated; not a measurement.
{"formula": "Ti2FeRh", "space_group": "P4/mmm", "property": "relaxed structure and formation energy", "method": {"name": "r²SCAN", "program": "dft", "known_error": "On magnetic metals in our tests, it missed measured formation enthalpies by 0.08 eV per atom and volumes by 2% on average. Its competing phases and elements may have used any of our builds. Put on one zero, their energies agreed within 0.13 meV per atom in nine of ten, but about one magnetic run in fifty ended in another state."}, "notes": ["A learned potential took the relaxation's first steps, and DFT finished it. No distortion of lower symmetry was looked for, except any that an order of spins or orbitals brings, so the crystal may be unstable against one.", "The hull is built from a list of measured and predicted phases of these elements, in the same method. Most of those were relaxed by a learned potential and then loosely by DFT, which in a few left the potential's cell as it was.", "In our tests the cohesive energies of 22 transition metals missed by 0.4 eV per atom on average, and a compound carries its elements' errors in proportion.", "The states at the Fermi level are averaged over about 0.1 eV.", "The formation energy is relative to ω-Ti (lower in r²SCAN than its usual form), ferromagnetic bcc Fe and fcc Rh.", "r²SCAN puts the magnetic metals Cr, Fe and Co too low in energy beside many of their compounds, so one that has been made can seem unstable, most of all where that element is among its competing phases. In our tests, the formation energies of CoSb, Co₂P, Zr₂Co, HfCo₂, FeGe, FeSi and Cr₃Si lay about 0.1 to 0.2 eV per atom above measured ones, but those of Pt's alloys with Cr or Fe (CrPt₃, FePt, FePt₃ and Fe₃Pt) lay about as far below.", "r²SCAN can give a metal moments that are too large, or that the real one lacks, and can choose the wrong order."], "structure": {"cell": {"a": 4.31, "c": 3.046}, "sites": [["Ti", "2e", 0, 0.5, 0.5], ["Fe", "1a", 0, 0, 0], ["Rh", "1c", 0.5, 0.5, 0]], "relaxed_in": "r²SCAN", "before_relaxation": {"source": "a calculated one from the Alexandria database", "space_group": "P4/mmm", "cell": {"a": 4.265, "c": 3.097}, "sites": [["Ti", "2e", 0, 0.5, 0.5], ["Fe", "1a", 0, 0, 0], ["Rh", "1c", 0.5, 0.5, 0]]}}, "values": {"formation_energy_eV_per_atom": -0.521, "energy_above_hull_meV_per_atom": 37, "cohesive_energy_eV_per_atom": 5.39, "band_gap_eV": 0.0, "states_at_fermi_level_per_eV_per_atom": 0.65, "unenhanced_sommerfeld_coefficient_mJ_per_K2_per_mol_of_atoms": 1.54, "density_g_per_cm3": 7.47, "volume_Å3_per_atom": 14.15, "magnetic_order": "ferromagnetic", "kind_of_order_is_decided_in_this_method": true, "net_moment_μB_per_formula_unit": 0.7, "dimensions_of_bonding": 3, "is_polar": false, "nearest_neighbours_Å": {"Ti–Fe": 2.64, "Ti–Rh": 2.64}, "neighbours": {"Ti": "4 Fe at 2.64 Å, 4 Rh at 2.64 Å and 6 Ti at 3.05 Å", "Fe": "8 Ti at 2.64 Å, 2 Fe at 3.05 Å and 4 Rh at 3.05 Å", "Rh": "8 Ti at 2.64 Å, 2 Rh at 3.05 Å and 4 Fe at 3.05 Å"}, "lowest_mixture_of_other_formulas": [{"formula": "Ti3Fe2Rh", "space_group": "P4/mmm", "share_of_atoms": 0.75, "formation_energy_eV_per_atom": -0.451, "structure_is_from": "Alexandria"}, {"formula": "TiRh", "space_group": "Cmcm", "share_of_atoms": 0.25, "formation_energy_eV_per_atom": -0.814, "structure_is_by_analogy": true}], "energy_above_that_mixture_meV_per_atom": 20}, "notes_on_the_results": {"notes": ["The crystal lies 37 meV per atom above another structure of this formula, one from Alexandria in space group P4/mmm too but with its atoms arranged differently. That structure has a formation energy of −0.559 eV per atom and 14.0 Å³ per atom, and is listed with 4 atoms in its primitive cell. On its own mesh of k-points, that structure's gap is zero in r²SCAN."]}, "run_times": {"relaxation_and_ground_state": ["The learned potential PET-OMat, first guess at the structure, which DFT may not use (4 atoms): 9 s on 4 vCPUs (AMD EPYC).", "r²SCAN single point, 4 runs (4 atoms, spin-polarised): from 13 s (160 k-points) to 33 s (512 k-points, light settings) on 4 vCPUs (Intel Xeon), summing to 1.8 min.", "r²SCAN relaxation (4 atoms, 686 k-points, spin-polarised, 7 steps): 25 s on 4 vCPUs (Intel Xeon).", "r²SCAN relaxation, 3 runs (spin-polarised): from 9 s (8 atoms, 350 k-points, 5 steps) to 28 s (8 atoms, 324 k-points, 6 steps) on 16 vCPUs, summing to 51 s.", "r²SCAN single point, 15 runs: from 6 s (4 atoms, 512 k-points, light settings) to 58 s (8 atoms, 704 k-points, spin-polarised) on 4 vCPUs (Intel Xeon), summing to 7.1 min.", "r²SCAN single point with band energies (4 atoms, 3,630 k-points, bands at 344 k-points, spin-polarised): 10 s on 16 vCPUs (Intel Xeon).", "Together these used 54 vCPU-minutes."]}}